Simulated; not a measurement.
{"formula": "Mg2Ag5Al", "space_group": "Pbam", "property": "plasma frequency and Fermi velocity", "method": {"name": "r²SCAN", "program": "The DFT code and BoltzTraP2 26.3.1", "known_error": "In our tests on 28 metals, its plasma frequencies missed the measured ones by 13% in the median and were mostly too high, most of all in the magnets Fe and FeSn, at 1.7 and 2.6 times the measured."}, "notes": ["BoltzTraP2 interpolated the bands from 2334 irreducible k-points. The sums over the Fermi surface are at 300 K, without spin–orbit coupling. The plasma frequency is Drude's, unscreened. All electrons are taken to have one mean free path λ, which isn't calculated. Correlations that make electrons heavier are left out."], "values": {"plasma_frequency_eV": 7.21, "rms_fermi_velocity_1e5_m_per_s": 11.5, "resistivity_times_mean_free_path_1e-16_ohm_m2": 11.4, "lowest_plasma_frequency_eV": 6.96, "highest_plasma_frequency_eV": 7.56, "resistivity_times_mean_free_path_along_best_axis_1e-16_ohm_m2": 10.6, "resistivity_times_mean_free_path_along_worst_axis_1e-16_ohm_m2": 11.9}, "structure": {"cell": {"a": 5.657, "b": 11.169, "c": 4.35}, "sites": [["Mg", "4g", 0.186, 0.1346, 0], ["Ag", "2b", 0, 0, 0.5], ["Ag", "4g", 0.1879, 0.3893, 0], ["Ag", "4h", 0.073, 0.7441, 0.5], ["Al", "2d", 0, 0.5, 0.5]], "relaxed_in": "r²SCAN", "starting_structure": "a calculated one from the Alexandria database"}, "ground_state": {"method": "r²SCAN", "program": "dft", "energy_above_hull_meV_per_atom": 10, "magnetic_order": "none"}, "notes_on_the_results": {"notes": ["The plasma frequency is 7.56 eV along c, 7.08 along b and 6.96 along a, with a root mean square of 7.21. On their own k-mesh, these sums have 0.26 states per eV and atom at the Fermi level.", "The resistivity times λ is 10.6 × 10⁻¹⁶ Ω m² along c, 11.8 along b and 11.9 along a, with a harmonic mean of 11.4."]}, "run_times": {"this_property": ["r²SCAN single point with band energies, 12 runs (16 atoms, 180 k-points): from 12 s (bands at 56 k-points) to 52 s (bands at 778 k-points) on 16 vCPUs (AMD EPYC), summing to 7.0 min.", "BoltzTraP2, band interpolation and Boltzmann transport, 5 runs (16 atoms, 8 bands): from 9 s (56 irreducible k-points) to 41 s (2,334 irreducible k-points) on 4 vCPUs (AMD EPYC), summing to 91 s.", "Together these used 2.0 vCPU-hours."]}}